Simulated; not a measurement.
{"molecule": "Y(allyl)3", "what": "How tris(allyl)yttrium ionises, takes up an electron and breaks into ions, in the gas", "formula": "C9H15Y", "ligands": {"allyl": "allyl"}, "about": "Each species is calculated as one molecule in vacuum, in its lowest form found. Molecules are chosen to fill series, and some have never been made.", "series": ["The ions of M(allyl)3, in the gas", "The ions of YX3, in the gas", "Ions by the loss of allyl from M(allyl)3, in the gas", "Ions by the loss of X from YX3, in the gas"], "method": {"program": "PySCF 2.15.1, with density fitting. Our own code converges most of its orbitals, by direct minimisation, moves the atoms, and does some of its sums in a faster order.", "structures": "Relaxed in ωB97X-D3(BJ) and def2-TZVP (def2-SVP on C and H past 12 atoms), with core potentials beyond Kr, and with diffuse s and p functions for an anion. Differences of its forces gave the harmonic vibrations. Hirshfeld's charges and spins rest on spherical, spin-restricted Hartree–Fock atoms in their ground configurations, with fractional fillings.", "search": "A neutral's shapes, conformers and spins were searched with the learned potential OrbMol-v2, and then with DFT. Each ion was relaxed in its likely spins, first in def2-SVP, from the neutral's structure, from forms that the potential proposed and, with up to 8 atoms, from stretched and bent ones. It's the lowest form that any start reached, even if its bonds changed. Other isomers weren't searched for, and may lie lower.", "energies": "Differences of single points on those structures, with all electrons and scalar relativity (X2C), in x2c-TZVPPall with diffuse s, p and d functions (on H, x2c-TZVPall with a diffuse s). Each electronic state is the lowest found in ωB97X-D3(BJ), and the other methods start from it. Open shells are unrestricted, and so is a singlet where that was found to lower it. The main method is ωB97M-V, whose VV10 term is added after convergence, and B2GP-PLYP is a double hybrid. Each species has the spin that is lowest in ωB97M-V, unless all three other functionals put another lower. PBE0, and r²SCAN more so, tend to spread a hole or an extra electron too widely, which makes such ions too stable. An anion counts only if it holds its electron, in ωB97M-V and at its own structure, since the energy of one that doesn't depends on the basis.", "shared_terms": "Every method's value includes the same spin–orbit shift, from two-component X2C with Boettger's screening, in a split-valence basis, with 30% exact and 70% non-collinear Slater exchange, whose spin part is scaled where a transition metal's spin would otherwise change. In tests that scaling itself lowered a state by up to 0.14 eV (2% of an ionisation energy), and which states had it isn't recorded. The shift can also miss much of a degenerate level's lowering, which matters most in small radicals of heavy metals. Adiabatic values and thresholds are for 0 K, with the same unscaled zero-point energies. Vertical ones have none. An affinity is positive where the anion lies below the neutral.", "neutrals_whose_search_was_refined_in_PBE0-D3(BJ)_in_dft": ["Y(allyl)3", "Y(allyl)2", "allyl"]}, "checks_against_measurements": ["On 24 measured vertical ionisation energies of transition metals' compounds (d⁰ and d¹⁰ halides and oxides, metallocenes and two carbonyls), ωB97M-V is off by a mean of 0.22 eV (2.3%), which passes the limit of 5% that was set beforehand, as do its trends. It had no case like this one, so this counts as unchecked.", "On 23 measured adiabatic ionisation energies of transition metals' compounds (small oxides, carbonyls, Cp compounds and three monofluorides), ωB97M-V is off by a mean of 0.22 eV (2.9%), which passes the limit of 5% that was set beforehand, as do its trends. It had no case like this one, so this counts as unchecked.", "On 36 measured adiabatic electron affinities of transition metals' compounds (mostly oxides and carbonyls, with only two halides), ωB97M-V is off by a mean of 0.20 eV (9.8%), which passes the limit of 12% that was set beforehand, as do its trends. It had no case like this one, so this counts as unchecked.", "On 14 measured vertical detachment energies (two thirds of them of metal halides' closed-shell anions), ωB97M-V is off by a mean of 0.13 eV (2.7%), but that is too few to judge. It gave no value for 1 more. Its mean signed error is -2.0%, and its largest is 0.22 eV. Its differences between related molecules are 17% off, and 5 of the 5 that are clearly not zero have the right sign. The other methods' mean errors are PBE0-D3(BJ) 11.1% on 14, r²SCAN-D4 15.0% on 14, B2GP-PLYP-D3(BJ) 5.4% on 14, CCSD(T) 1.2% on 14.", "On 16 measured thresholds of dissociative ionisation (of halomethanes, three hydrides and three carbonyls), ωB97M-V is off by a mean of 0.25 eV (2.1%), which passes the limit of 3% that was set beforehand, as do its trends. It had no case like this one, so this counts as unchecked.", "Vertical affinities and the other thresholds have no check of their own."], "check_of_the_search": "120 of these molecules, of up to 25 atoms, were drawn at random and calculated again from other starts, with twice the search. Of 63 main-group ones, 59 kept their ionisation energies and adiabatic affinity within 0.05 eV (about 0.5% of an ionisation energy), and in 1 a value changed by over 0.2 eV or only one search found the ion. Of 57 with a transition metal, 54 kept their ionisation energies and adiabatic affinity within 0.05 eV (about 0.5% of an ionisation energy), and in none a value changed by over 0.2 eV or only one search found the ion.", "check_in_a_second_code": "Psi4 1.11 repeated ωB97M-V's single points for 56 small molecules drawn at random, from its own first guess and with no search for the electronic state. Of 99 adiabatic ionisation energies and affinities, 88 agree within 0.02 eV (about 0.2% of an ionisation energy, or 1% of an affinity), and 9 differ by over 0.1 eV. In 8 of those Psi4's total energies are the higher, as they would be if it stopped in a higher state. The median difference is 0.3 meV. ", "doubts": ["Some of these results are doubtful; see the notes after them."], "ionisation": {"vertical_ionisation_energy": {"eV": {"ωB97M-V": 7.55, "PBE0-D3(BJ)": 7.11, "r²SCAN-D4": 6.93, "B2GP-PLYP-D3(BJ)": 7.29}, "agreement": "They agree on its sign, and span 0.62 eV (8% of ωB97M-V's).", "of_which_eV": {"spin–orbit": 0.0}}, "adiabatic_ionisation_energy": {"eV": {"ωB97M-V": 7.09, "PBE0-D3(BJ)": 6.96, "r²SCAN-D4": 6.89, "B2GP-PLYP-D3(BJ)": 7.09}, "agreement": "They agree on its sign, and span 0.20 eV (3% of ωB97M-V's).", "of_which_eV": {"zero-point": -0.02, "spin–orbit": 0.0}}, "the_ion's_relaxation_from_the_neutral's_structure_in_ωB97M-V_eV": -0.44, "the_orbital_that_is_emptied_in_ωB97M-V": {"percent_on": {"C 2p": 93}, "rms_radius_Å": 2.6, "without_that_electron_it_is_a": "doublet"}}, "attachment": {"adiabatic_electron_affinity": {"eV": {"ωB97M-V": 0.26, "PBE0-D3(BJ)": 0.42, "r²SCAN-D4": 0.47, "B2GP-PLYP-D3(BJ)": 0.32}, "agreement": "They agree on its sign, and span 0.21 eV (81% of ωB97M-V's).", "of_which_eV": {"zero-point": 0.16, "spin–orbit": 0.0}}, "anion's_vertical_detachment_energy": {"eV": {"ωB97M-V": 0.39, "PBE0-D3(BJ)": 0.54, "r²SCAN-D4": 0.6, "B2GP-PLYP-D3(BJ)": 0.44}, "agreement": "They agree on its sign, and span 0.21 eV (54% of ωB97M-V's).", "of_which_eV": {"spin–orbit": 0.0}}, "the_extra_electron's_orbital_in_the_relaxed_anion_in_ωB97M-V": {"percent_on": {"C 2p": 44, "Y 4d": 33, "Y 5s": 8, "beyond the free atoms' filled and partly filled shells": 12}, "rms_radius_Å": 2.4, "without_that_electron_it_is_a": "singlet"}, "notes": ["At the neutral's structure, Y(allyl)3⁻ isn't bound in these calculations, so no vertical affinity is given."]}, "breaking": {"a_threshold_is": "The least energy that an electron has to bring, for two parts at rest in their lowest forms. An ion can appear later than that, since no barrier or rate of breaking is calculated, and attachment happens only at the molecule's resonances, which aren't calculated either. A negative threshold means that the step gives out energy. To break a bond into neutrals or an ion pair, an electron usually has to excite the molecule first, which can take several eV more than the energy given. Only the breaks that are listed were calculated, and another, such as one within a ligand or the loss of H2 or HX, may need less.", "breaks": [{"parts": [{"species": "Y(allyl)2", "name": "bis(allyl)yttrium", "spins": {"Y(allyl)2": "doublet", "Y(allyl)2⁺": "singlet", "Y(allyl)2⁻": "singlet"}, "in_ωB97M-V_eV": {"adiabatic ionisation energy": 4.97, "adiabatic electron affinity": 0.62}}, {"species": "allyl", "name": "allyl radical", "spins": {"allyl": "doublet", "allyl⁺": "singlet", "allyl⁻": "singlet"}, "in_ωB97M-V_eV": {"adiabatic ionisation energy": 8.01, "adiabatic electron affinity": 0.49}}], "thresholds": [{"bond dissociation energy at 0 K": "Y(allyl)3 → Y(allyl)2 + allyl", "eV": {"ωB97M-V": 3.24, "PBE0-D3(BJ)": 3.02, "r²SCAN-D4": 2.97, "B2GP-PLYP-D3(BJ)": 3.25}, "agreement": "They agree on its sign, and span 0.28 eV (9% of ωB97M-V's).", "of_which_eV": {"zero-point": -0.09, "spin–orbit": 0.0}}, {"dissociative ionisation": "e⁻ + Y(allyl)3 → Y(allyl)2⁺ + allyl + 2 e⁻", "eV": {"ωB97M-V": 8.21, "PBE0-D3(BJ)": 8.07, "r²SCAN-D4": 8.05, "B2GP-PLYP-D3(BJ)": 8.28}, "agreement": "They agree on its sign, and span 0.23 eV (3% of ωB97M-V's).", "of_which_eV": {"zero-point": -0.06, "spin–orbit": 0.0}, "dissociation_energy_of_Y(allyl)3⁺_into_these_in_ωB97M-V_eV": 1.12}, {"dissociative ionisation": "e⁻ + Y(allyl)3 → Y(allyl)2 + allyl⁺ + 2 e⁻", "eV": {"ωB97M-V": 11.25, "PBE0-D3(BJ)": 11.2, "r²SCAN-D4": 11.28, "B2GP-PLYP-D3(BJ)": 11.23}, "agreement": "They agree on its sign, and span 0.08 eV (1% of ωB97M-V's).", "of_which_eV": {"zero-point": -0.03, "spin–orbit": 0.0}, "dissociation_energy_of_Y(allyl)3⁺_into_these_in_ωB97M-V_eV": 4.16}, {"dissociative attachment": "e⁻ + Y(allyl)3 → Y(allyl)2⁻ + allyl", "eV": {"ωB97M-V": 2.61, "PBE0-D3(BJ)": 2.4, "r²SCAN-D4": 2.37, "B2GP-PLYP-D3(BJ)": 2.57}, "agreement": "They agree on its sign, and span 0.24 eV (9% of ωB97M-V's).", "of_which_eV": {"zero-point": -0.15, "spin–orbit": 0.0}, "dissociation_energy_of_Y(allyl)3⁻_into_these_in_ωB97M-V_eV": 2.87}, {"dissociative attachment": "e⁻ + Y(allyl)3 → Y(allyl)2 + allyl⁻", "eV": {"ωB97M-V": 2.75, "PBE0-D3(BJ)": 2.62, "r²SCAN-D4": 2.63, "B2GP-PLYP-D3(BJ)": 2.79}, "agreement": "They agree on its sign, and span 0.17 eV (6% of ωB97M-V's).", "of_which_eV": {"zero-point": -0.17, "spin–orbit": 0.0}, "dissociation_energy_of_Y(allyl)3⁻_into_these_in_ωB97M-V_eV": 3.01}, {"ion pair": "e⁻ + Y(allyl)3 → Y(allyl)2⁺ + allyl⁻ + e⁻", "eV": {"ωB97M-V": 7.72, "PBE0-D3(BJ)": 7.67, "r²SCAN-D4": 7.71, "B2GP-PLYP-D3(BJ)": 7.81}, "agreement": "They agree on its sign, and span 0.14 eV (2% of ωB97M-V's).", "of_which_eV": {"zero-point": -0.14, "spin–orbit": 0.0}}]}], "notes": ["In ωB97M-V the lowest dissociative ionisation here is e⁻ + Y(allyl)3 → Y(allyl)2⁺ + allyl + 2 e⁻, at 8.21 eV. It's the lowest in the other methods too.", "In ωB97M-V the lowest dissociative attachment here is e⁻ + Y(allyl)3 → Y(allyl)2⁻ + allyl, at 2.61 eV. It's the lowest in the other methods too."]}, "structures": [{"species": "Y(allyl)3", "spin": "singlet", "in_ωB97X-D3(BJ)": {"parts": [{"part": "Y", "count": 1, "Hirshfeld_charge_e": 0.56}, {"part": "allyl", "count": 3, "distances_Å": {"Y–C": [2.487, 2.573, 2.594]}, "Hirshfeld_charge_e": -0.19}], "angles_degrees": {"allyl–Y–allyl": [118]}, "zero_point_energy_eV": 5.648, "atoms_Å": "Y 0.000 0.000 0.000; C 1.183 -1.496 -1.596; C 0.101 -2.304 -1.188; C -1.231 -1.911 -1.205; H 2.203 -1.884 -1.544; H 1.001 -0.762 -2.400; H 0.346 -3.199 -0.600; H -2.016 -2.549 -0.796; H -1.554 -1.140 -1.920; C -0.629 2.081 -1.208; C -1.884 1.607 -0.772; C -2.184 1.250 0.535; H -0.024 2.664 -0.493; H -0.477 2.335 -2.260; H -2.584 1.274 -1.550; H -3.147 0.806 0.795; H -1.623 1.712 1.361; C 0.012 -1.237 2.254; C 0.550 0.011 2.534; C 1.595 0.618 1.807; H -0.855 -1.617 2.799; H 0.633 -1.989 1.744; H -0.031 0.663 3.203; H 2.351 -0.042 1.347; H 1.955 1.609 2.092"}}, {"species": "Y(allyl)3⁺", "spin": "doublet", "⟨S²⟩_in_ωB97M-V": 0.78, "starts_relaxed": {"by the learned potential": 28, "by DFT": 3}, "in_ωB97X-D3(BJ)": {"parts": [{"part": "Y", "count": 1, "Hirshfeld_charge_e": 0.66, "Hirshfeld_spin": 0.08}, {"part": "allyl", "count": 1, "distances_Å": {"Y–C": [2.449, 2.457, 2.553]}, "Hirshfeld_charge_e": -0.04, "Hirshfeld_spin": 0.01}, {"part": "allyl", "count": 1, "distances_Å": {"Y–C": [2.407, 2.52, 2.556]}, "Hirshfeld_charge_e": -0.03, "Hirshfeld_spin": 0.01}, {"part": "allyl", "count": 1, "distances_Å": {"Y–C": [2.789, 2.825, 2.895]}, "Hirshfeld_charge_e": 0.42, "Hirshfeld_spin": 0.89}], "angles_degrees": {"allyl–Y–allyl": [113, 119, 124]}, "zero_point_energy_eV": 5.629, "atoms_Å": "Y 0.000 0.000 0.000; C 0.871 -0.689 -2.182; C 0.998 -1.862 -1.434; C -0.033 -2.375 -0.630; H 1.715 -0.279 -2.742; H -0.125 -0.434 -2.583; H 2.013 -2.252 -1.268; H 0.120 -3.284 -0.042; H -1.074 -2.221 -0.974; C 0.211 2.457 -0.517; C -1.001 2.087 -1.084; C -1.973 1.321 -0.396; H 0.257 2.612 0.575; H 0.979 2.972 -1.099; H -1.093 2.162 -2.175; H -2.904 1.043 -0.898; H -2.085 1.515 0.688; C 0.128 -0.496 2.742; C 1.270 0.274 2.508; C 2.332 -0.147 1.708; H -0.678 -0.141 3.391; H 0.058 -1.527 2.360; H 1.318 1.278 2.949; H 2.363 -1.171 1.309; H 3.203 0.491 1.534"}}, {"species": "Y(allyl)3⁻", "spin": "doublet", "⟨S²⟩_in_ωB97M-V": 0.75, "starts_relaxed": {"by the learned potential": 28, "by DFT": 3}, "in_ωB97X-D3(BJ)": {"parts": [{"part": "Y", "count": 1, "Hirshfeld_charge_e": 0.44, "Hirshfeld_spin": 0.4}, {"part": "allyl", "count": 1, "distances_Å": {"Y–C": [2.502, 2.536, 2.538]}, "Hirshfeld_charge_e": -0.53, "Hirshfeld_spin": 0.29}, {"part": "allyl", "count": 1, "distances_Å": {"Y–C": [2.596, 2.628, 2.629]}, "Hirshfeld_charge_e": -0.43, "Hirshfeld_spin": 0.1}, {"part": "allyl", "count": 1, "distances_Å": {"Y–C": [2.55, 2.552, 2.554]}, "Hirshfeld_charge_e": -0.47, "Hirshfeld_spin": 0.2}], "angles_degrees": {"allyl–Y–allyl": [108, 125, 127]}, "zero_point_energy_eV": 5.489, "atoms_Å": "Y 0.000 0.000 0.000; C 1.556 -1.030 -1.717; C 0.809 -2.082 -1.127; C -0.607 -2.168 -1.171; H 2.646 -1.015 -1.615; H 1.170 -0.561 -2.636; H 1.328 -2.721 -0.398; H -1.117 -2.993 -0.664; H -1.131 -1.771 -2.054; C -2.243 1.250 -0.557; C -1.266 2.237 -0.368; C -0.065 2.399 -1.072; H -2.327 0.737 -1.525; H -3.124 1.207 0.088; H -1.345 2.809 0.572; H 0.637 3.192 -0.802; H 0.039 1.985 -2.085; C 1.735 0.315 1.844; C 0.978 -0.817 2.213; C -0.423 -0.812 2.380; H 2.813 0.232 1.680; H 1.374 1.315 2.131; H 1.470 -1.797 2.132; H -0.918 0.118 2.702; H -0.957 -1.737 2.618"}}], "notes_on_the_results": {"doubts": ["The methods disagree on the spin of Y(allyl)2⁻: the triplet is lower in r²SCAN-D4, by up to 0.04 eV. The relaxed Y(allyl)2⁻ is taken as the singlet in every method."]}, "run_times": ["ωB97X-D3(BJ) relaxations of a neutral species, with its vibrations, and its single points in four functionals and with spin–orbit coupling, and its ions at that structure, its Hartree–Fock orbitals and its dipole in small fields, in PySCF (25 atoms): 1,282 s on 16 vCPUs (Intel Xeon).", "search over the ions' shapes, conformers and spins, with the learned potential OrbMol-v2, 3 runs (8 to 25 atoms): 38 to 261 s each on 4 vCPUs (AMD EPYC).", "ωB97X-D3(BJ) relaxations of a cation, with its vibrations, and its single points in four functionals and with spin–orbit coupling, in PySCF (25 atoms): 1,676 s on 16 vCPUs (Intel Xeon).", "ωB97X-D3(BJ) relaxations of an anion, with its vibrations, and its single points in four functionals and with spin–orbit coupling, in PySCF (25 atoms): 1,737 s on 16 vCPUs (AMD EPYC).", "ωB97X-D3(BJ) relaxations of a neutral species, with its vibrations, and its single points in four functionals and with spin–orbit coupling, and its ions at that structure, its Hartree–Fock orbitals and its dipole in small fields, in PySCF (17 atoms): 1,417 s on 8 vCPUs (AMD EPYC).", "ωB97X-D3(BJ) relaxations of a cation, with its vibrations, and its single points in four functionals and with spin–orbit coupling, in PySCF (17 atoms): 1,078 s on 8 vCPUs (AMD EPYC).", "ωB97X-D3(BJ) relaxations of an anion, with its vibrations, and its single points in four functionals and with spin–orbit coupling, in PySCF (17 atoms): 1,532 s on 8 vCPUs (AMD EPYC).", "ωB97X-D3(BJ) relaxations of a neutral species, with its vibrations, and its single points in four functionals and with spin–orbit coupling, and its ions at that structure, its Hartree–Fock orbitals and its dipole in small fields, in PySCF (8 atoms): 275 s on 4 vCPUs (AMD EPYC).", "ωB97X-D3(BJ) relaxations of a cation, with its vibrations, and its single points in four functionals and with spin–orbit coupling, in PySCF (8 atoms): 130 s on 4 vCPUs (AMD EPYC).", "ωB97X-D3(BJ) relaxations of an anion, with its vibrations, and its single points in four functionals and with spin–orbit coupling, in PySCF (8 atoms): 205 s on 4 vCPUs (AMD EPYC)."]}